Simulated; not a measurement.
{"formula": "C10H10N2S6Zn", "space_group": "C2/c", "property": "orbital make-up of the electronic states", "method": {"name": "r²SCAN+rVV10, with Löwdin's projections of the states", "program": "our DFT code", "known_error": "In our tests on 61 crystals, our DFT code and VASP agreed within 0.05 eV on a centre and 1 point on a share nine times in ten, but another choice of orbitals often changes a share by 10 to 60% of itself, and typically moves a centre by 0.1 eV, or by 0.3 for an early metal's d and 0.7 for a metal's p."}, "notes": ["Our DFT code projects the states on free atoms' orbitals, made orthogonal by Löwdin's method, and our own script averages over energy, so counts and shares are approximate.", "A shell's centre is the mean energy of the middle 80% of its filled states, over all its element's atoms, and its marks are the means around their 10% and 90% points. Its count includes its share of the bonds, so a formally empty shell has one too.", "In our tests against measurement (in arXiv:1505.05245 and arXiv:2007.11150), r²SCAN put the d states of Zn and Cd 1.6 to 3.2 eV too high.", "Energies are from the valence-band top, and states are counted down to −12 eV, or −17 for Zn 3d. A shell may have gaps between its marks, so its centre is a mean and needn't be a level. Weight in a distant band can pull a mark far out, and the centre too.", "The shares of the highest filled and the lowest empty state are means over any states that are degenerate with them. Those within 0.3 eV can differ, since a flatter band nearby can outweigh that state.", "The rest of the states lies in shells that aren't named, such as most elements' outer s, or in no orbital, as between the atoms. Most metals' empty p shells aren't projected on, so their neighbours' counts and shares take in part of that weight.", "The remaining notes are on the crystal's structure and ground state.", "In a crystal of molecules, the gap in r²SCAN+rVV10 was typically 35 to 45% narrower than by G₀W₀ in our tests."], "caution": "Some of these results are doubtful; see the notes after them.", "structure": {"cell": {"a": 13.258, "b": 8.854, "c": 14.413, "beta": 112.42}, "sites": [["N", "8f", 0.0204, 0.0766, 0.3672], ["H", "8f", 0.0563, 0.3547, 0.5836], ["H", "8f", 0.1248, 0.3258, 0.0598], ["H", "8f", 0.1416, 0.1428, 0.1941], ["H", "8f", 0.1827, 0.0216, 0.4393], ["H", "8f", 0.2128, 0.1973, 0.5829], ["Zn", "4e", 0, 0.9321, 0.25], ["C", "8f", 0.0464, 0.2776, 0.5223], ["C", "8f", 0.0541, 0.2614, 0.0563], ["C", "8f", 0.064, 0.1592, 0.132], ["C", "8f", 0.1175, 0.0922, 0.4432], ["C", "8f", 0.1335, 0.1907, 0.5221], ["S", "8f", 0.0841, 0.4581, 0.2666], ["S", "8f", 0.1554, 0.3719, 0.8667], ["S", "8f", 0.1632, 0.1862, 0.784]], "relaxed_in": "r²SCAN+rVV10", "starting_structure": "a measured one from the Crystallography Open Database"}, "values": {"filled_shells": {"N 2p": {"electrons_per_atom": 3.7, "centre_eV": -5.41, "lower_mark_eV": -10.7, "upper_mark_eV": -2.3}, "H 1s": {"electrons_per_atom": 0.7, "centre_eV": -6.62, "lower_mark_eV": -10.8, "upper_mark_eV": -3.9}, "Zn 3d": {"electrons_per_atom": 10.0, "centre_eV": -5.78, "lower_mark_eV": -6.4, "upper_mark_eV": -4.3}, "C 2p": {"electrons_per_atom": 2.9, "centre_eV": -5.65, "lower_mark_eV": -10.5, "upper_mark_eV": -2.1}, "S 3p": {"electrons_per_atom": 4.1, "centre_eV": -2.69, "lower_mark_eV": -6.0, "upper_mark_eV": -0.3}}, "shares_within_0.3_eV_of_the_valence_band_top_percent": {"S 3p": 84, "N 2p": 4, "C 2p": 2, "Zn 3d": 2, "the rest": 8}, "shares_within_0.3_eV_of_the_conduction_band_bottom_percent": {"C 2p": 48, "S 3p": 23, "N 2p": 16, "the rest": 12}, "shares_of_the_highest_filled_state_percent": {"S 3p": 84, "N 2p": 4, "C 2p": 2, "Zn 3d": 2, "the rest": 8}, "shares_of_the_lowest_empty_state_percent": {"C 2p": 39, "S 3p": 34, "N 2p": 11, "the rest": 15}}, "ground_state": {"method": "r²SCAN+rVV10", "program": "our DFT code", "energy_above_hull_meV_per_atom": 187, "magnetic_order": "none"}, "notes_on_the_results": {"notes": ["What a shell has below the lowest energy that is counted, as in the 2s bands of N, O and F, is left out, so its count can be short. That limit may run through a band here, so the marks and centres of N 2p, H 1s and C 2p may depend on it.", "The remaining notes are on the crystal's structure and ground state.", "Its volume ends 5% smaller than in the measured structure from which it began. The calculation leaves out thermal and zero-point expansion."]}, "run_times": {"this_property": ["Our DFT code, r²SCAN+rVV10 single point with density of states (58 atoms, 4×4×4 k-mesh, 8×8×8 k-mesh for the density of states): 2.5 min on 16 vCPUs (AMD EPYC)."]}}